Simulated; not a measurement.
{"formula": "AgSnO(PO4)", "space_group": "C2/c", "property": "point defect", "of": {"defect": "interstitial Ag"}, "method": {"name": "DD-RSH-CAM supercell at one k-point, with the atoms held where r²SCAN left them after a search in PBEsol, and corrected for its size", "program": "VASP 6.6.1, with our DFT code for the band gap and the permittivities, and pydefect 0.10.1 for the correction"}, "notes": ["Charges from +3 to −1 were calculated, in a supercell of 80 atoms whose images lie 10.3 Å apart. There, at one mean-value k-point, away from Γ, VASP relaxed nine defect structures with PBEsol, and then, with r²SCAN, the best at each charge that the defect held. A relaxation stops, often at its first step in the second functional, once it is predicted to gain under 4 meV more in the first or 8 meV in the second, and that gain is counted. One that runs out of steps may have up to 50 meV left. The size correction (after Kumagai and Oba) uses a static permittivity of 8.1 to 11.5 by axis.", "VASP then ran DD-RSH-CAM on two of the defect's structures and on the perfect cell, with the atoms held. Those are the states that were stable in r²SCAN or might become so, with any other spin that lay lowest in PBEsol but that neither of the two could hold, and the hybrid hasn't tested any other charge. The valence-band top is the perfect cell's highest level, moved by r²SCAN's step from its k-point to the true top, and the gap of 5.1 eV is DD-RSH-CAM's by our DFT code. These values leave out spin–orbit coupling, which narrows the ground state's gap by 0.06 eV. DD-RSH-CAM's share of exact exchange falls from 100% at short range to 29% at long range, which is the inverse of the crystal's electronic permittivity, and is half way between at 0.3 Å.", "Where Ag has a partly filled d or f shell, its levels are less sure, since its structures and spins come from semilocal functionals, and a hybrid too can misplace such a shell.", "Each charge's spin was chosen at a k-point that splits degenerate levels, and in PBEsol unless another came close there, so a higher one may be the true one. Only its likeliest places were calculated, so a lower one may have been missed. Only the nearest neighbours are listed, so longer bonds may be left out.", "In our tests on nine oxides of Zn, Cd or main-group metals, DD-RSH-CAM's gap was always wider than the measured one, by 0.7 eV on average. So this gap may be too wide, and levels may lie nearer one edge or both than is given.", "The remaining notes are on the crystal's structure and ground state.", "r²SCAN puts Cu's and Ag's filled d levels too high, so such a compound's gap is typically 0.8 to 1.5 eV too narrow, and can close."], "values": {"host_band_gap_eV": 5.1, "stable_charges": [1, 0], "further_charges_may_be_stable": true, "transition_levels": [{"charges": "+1/0", "above_valence_band_eV": 4.92, "below_conduction_band_eV": 0.18}]}, "structure": {"cell": {"a": 6.944, "b": 8.795, "c": 7.253, "beta": 116.1}, "sites": [["Ag", "4e", 0, 0.3363, 0.25], ["Sn", "4a", 0, 0, 0], ["P", "4e", 0, 0.6818, 0.25], ["O", "4e", 0, 0.0827, 0.25], ["O", "8f", 0.0905, 0.2173, 0.6317], ["O", "8f", 0.1779, 0.4233, 0.9006]], "relaxed_in": "r²SCAN", "starting_structure": "a calculated one from the Alexandria database"}, "ground_state": {"method": "r²SCAN", "program": "our DFT code", "energy_above_hull_meV_per_atom": 30, "magnetic_order": "none"}, "notes_on_the_results": {"notes": ["As the Fermi level rises through the gap, the defect's charge goes from +1 to 0. (+1/0) lies 4.92 eV above the valence-band top and 0.18 eV below the conduction-band bottom. No negative state was found to be stable in the gap (but no starting structure put a second electron into the first one's distortion).", "Counting from the valence-band top, the study from r²SCAN's energies, in HSE06's gap of 3.2 eV, has (+1/0) at 2.92 eV. That puts (+1/0) 0.27 eV below HSE06's conduction-band bottom. That study's energy at a charge of 0 isn't plain r²SCAN's, whose self-interaction tends to spread a carrier. The trapped electron's energy is taken from its orbital, as calculated in the same structure without that carrier. Not all of that study's levels are settled.", "At a charge of +1, it has 2 O at 2.08 to 2.14 Å. At a charge of 0, with one unpaired electron and 36% of the atoms' spin on one Sn, it has 4 O at 2.12 to 2.49 Å and 1 P at 2.55 Å."], "on_the_method": {"known_error": "This sort of defect wasn't checked systematically, but donors' levels deeper than 0.1 eV were 0.4 eV from measured ones on average, and anion vacancies' 0.2 eV."}}, "run_times": {"this_property": ["Our DFT code, r²SCAN DFPT permittivity and Born charges with their ground state (16 atoms, 84 k-points, further k-points of its own for the field's response): 51 s on 16 vCPUs (AMD EPYC).", "Our DFT code, RPA@r²SCAN dielectric matrix at one q-point with its ground state (16 atoms, 3 k-points, 830 empty bands, 150 eV screening cutoff): 16 s on 16 vCPUs (Intel Xeon).", "Our DFT code, DD-RSH-CAM single point (16 atoms, 48 k-points): 81 s on 16 vCPUs (Intel Xeon).", "Our DFT code, DD-RSH-CAM's screened stand-in single point with band energies (16 atoms, 48 k-points, bands at 2 k-points): 1.7 min on 16 vCPUs (Intel Xeon).", "Our DFT code, r²SCAN single point (16 atoms, 48 k-points): 16 s on 4 vCPUs (Intel Xeon).", "Our DFT code, HSE06 single point with band energies (16 atoms, 48 k-points, bands at 2 k-points): 29 s on 16 vCPUs (AMD EPYC).", "Our DFT code, r²SCAN single point with band energies (16 atoms, 100 k-points, bands at 4 k-points): 20 s on 4 vCPUs (Intel Xeon).", "Our DFT code, r²SCAN DFPT Γ-point phonons, permittivity and Born charges with their ground state (16 atoms, 84 k-points, further k-points of its own for the field's response): 1.9 min on 16 vCPUs (Intel Xeon).", "pydefect, finite-size charge corrections, 17 runs: 2 to 3 s each on 4 vCPUs, summing to 39 s.", "Its runs, timed or not, include those on the perfect crystal, and the semilocal search for the defect's structures."]}}